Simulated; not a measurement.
{"formula": "CrSnVO6", "space_group": "P4_2nm", "property": "phonon spectrum", "method": {"name": "harmonic phonons by finite displacements in r²SCAN+U", "program": "The DFT code for the forces and phonopy 4.13 for the interpolation, with our own scripts for the force constants and sums", "known_error": "In our tests of r²SCAN on magnetic insulators, mostly with a U, the highest optical frequency at Γ, without any longitudinal shift, was typically 1% from the measured one and at worst 35% (17 crystals), and the entropy, which lacks the spins' part, up to 22% too low (4)."}, "notes": ["The force constants are from frozen waves at 6 distinct wavevectors, on a superlattice that is at least 9 Å across.", "The LO–TO splitting is from Born charges and ε∞ found by perturbation theory with PBEsol+U, on the crystal as relaxed in PBEsol+U, with a U of 2.8 eV on Cr and 2.4 eV on V, so the longitudinal modes and the highest frequency are less sure than the rest.", "On a superlattice under 10 Å across the displacements may be off by 5% or more, since it has few of the long waves on which they rest.", "The sums over the modes are given whether or not the crystal survives to each temperature, and leave out anharmonicity, thermal expansion and the spins' part.", "An instability between the calculated wavevectors could be missed, as could a weak one to a uniform strain.", "The Debye temperature is that of a Debye spectrum with the same mean frequency, and can lie far from the usual one, which rests on the sound waves.", "The dispersion's lines are in the reciprocal axes of the conventional cell, and run from Γ up to the wave that doubles the primitive cell. A point with * is interpolated, which is least sure for the lowest branches, and can make a real mode imaginary. At ζ = 0 the longitudinal modes have their shift for that direction. On a superlattice under 10 Å across, a low mode with * can be off by half or more, as one was in our test of HfVGe.", "The values leave out spin–orbit coupling.", "The remaining notes are on the crystal's structure and ground state.", "In our tests on oxides, the gap in r²SCAN with a U missed measured ones by 0.5 eV on average, and was about as often too wide as too narrow.", "r²SCAN+U can choose the wrong magnetic order, or give one to a crystal that really has none."], "structure": {"cell": {"a": 4.593, "c": 8.989}, "sites": [["Cr", "2a", 0, 0, 0], ["Sn", "2a", 0, 0, 0.3316], ["V", "2a", 0, 0, 0.6664], ["O", "4c", 0.1848, 0.1848, 0.8247], ["O", "4c", 0.1958, 0.1958, 0.512], ["O", "4c", 0.2062, 0.2062, 0.1607]], "relaxed_in": "r²SCAN+U (U = 1 eV on Cr and 1 eV on V)", "starting_structure": "a calculated one from the Alexandria database"}, "values": {"has_imaginary_modes": false, "highest_frequency_cm-1": 789, "optical_frequencies_at_gamma_cm-1": [75, 75, 134, 165, 165, 174, 213, 213, 227, 255, 255, 256, 283, 283, 300, 301, 320, 320, 323, 328, 329, 329, 348, 365, 365, 408, 412, 419, 419, 431, 443, 443, 487, 502, 502, 517, 517, 539, 547, 547, 563, 574, 590, 590, 594, 604, 653, 672, 711, 764, 789], "frequencies_at_zone_boundary_cm-1": {"M": [62, 62, 97, 97, 136, 136, 169, 169, 211, 211, 234, 234, 268, 268, 280, 280, 292, 292, 305, 305, 312, 312, 337, 337, 343, 343, 367, 367, 406, 406, 427, 427, 437, 437, 454, 454, 499, 499, 521, 521, 521, 521, 529, 529, 555, 555, 599, 599, 681, 681, 723, 723, 762, 762], "Z": [67, 67, 71, 71, 148, 148, 157, 157, 169, 169, 213, 213, 246, 246, 256, 256, 305, 305, 311, 311, 312, 312, 333, 333, 360, 360, 385, 385, 418, 418, 422, 422, 445, 445, 503, 503, 512, 512, 514, 514, 546, 546, 573, 573, 591, 591, 595, 595, 647, 647, 711, 711, 780, 780], "A": [77, 77, 98, 98, 151, 151, 184, 184, 241, 241, 247, 247, 256, 256, 256, 258, 263, 273, 273, 273, 291, 292, 340, 346, 357, 357, 384, 395, 409, 409, 412, 436, 436, 452, 464, 464, 496, 501, 514, 514, 516, 525, 525, 528, 558, 558, 599, 599, 673, 686, 724, 724, 753, 769], "X": [113, 113, 137, 137, 155, 155, 180, 180, 188, 188, 209, 209, 250, 250, 252, 252, 281, 281, 312, 312, 324, 324, 350, 350, 359, 359, 380, 380, 387, 387, 415, 415, 456, 456, 470, 470, 491, 491, 524, 524, 532, 532, 555, 555, 617, 617, 635, 635, 645, 645, 712, 712, 770, 770], "R": [116, 116, 136, 136, 155, 155, 171, 171, 201, 201, 220, 220, 252, 252, 275, 275, 280, 280, 302, 302, 305, 305, 314, 314, 345, 345, 389, 389, 395, 395, 427, 427, 441, 441, 482, 482, 496, 496, 526, 526, 532, 532, 559, 559, 614, 614, 632, 632, 643, 643, 721, 721, 764, 764]}, "dispersion_cm-1": {"(ζ, 0, 0)": {"ζ = 0": [0, 0, 0, 75, 75, 134, 165, 169, 174, 213, 222, 227, 255, 256, 278, 283, 300, 301, 319, 320, 323, 323, 328, 329, 348, 364, 365, 399, 408, 412, 419, 429, 431, 443, 445, 487, 502, 506, 517, 538, 539, 547, 563, 566, 574, 590, 594, 604, 653, 672, 708, 711, 764, 789], "ζ = 1/4*": [73, 98, 100, 111, 128, 148, 160, 173, 177, 200, 203, 225, 245, 257, 259, 269, 286, 304, 314, 325, 329, 330, 337, 343, 351, 357, 361, 389, 393, 419, 421, 422, 442, 443, 453, 481, 496, 503, 522, 524, 530, 534, 552, 565, 587, 610, 612, 631, 660, 663, 690, 723, 761, 784], "ζ = 1/2": [113, 113, 137, 137, 155, 155, 180, 180, 188, 188, 209, 209, 250, 250, 252, 252, 281, 281, 312, 312, 324, 324, 350, 350, 359, 359, 380, 380, 387, 387, 415, 415, 456, 456, 470, 470, 491, 491, 524, 524, 532, 532, 555, 555, 617, 617, 635, 635, 645, 645, 712, 712, 770, 770]}, "(ζ, ζ, 0)": {"ζ = 0": [0, 0, 0, 75, 75, 134, 165, 169, 174, 213, 222, 227, 255, 256, 278, 283, 300, 301, 319, 320, 323, 323, 328, 329, 348, 364, 365, 399, 408, 412, 419, 429, 431, 443, 445, 487, 502, 506, 517, 538, 539, 547, 563, 566, 574, 590, 594, 604, 653, 672, 708, 711, 764, 789], "ζ = 1/4*": [69, 85, 94, 137, 145, 149, 166, 182, 196, 205, 223, 224, 232, 260, 261, 282, 291, 293, 309, 309, 314, 321, 331, 340, 356, 359, 374, 386, 386, 415, 418, 428, 440, 449, 450, 474, 486, 510, 513, 516, 528, 546, 550, 557, 580, 594, 602, 628, 639, 682, 700, 735, 760, 779], "ζ = 1/2": [62, 62, 97, 97, 136, 136, 169, 169, 211, 211, 234, 234, 268, 268, 280, 280, 292, 292, 305, 305, 312, 312, 337, 337, 343, 343, 367, 367, 406, 406, 427, 427, 437, 437, 454, 454, 499, 499, 521, 521, 521, 521, 529, 529, 555, 555, 599, 599, 681, 681, 723, 723, 762, 762]}, "(0, 0, ζ)": {"ζ = 0": [0, 0, 0, 75, 75, 134, 165, 165, 174, 213, 213, 227, 255, 255, 256, 283, 283, 300, 311, 320, 320, 328, 329, 329, 348, 365, 365, 392, 408, 419, 419, 431, 443, 443, 487, 502, 502, 517, 517, 538, 547, 547, 561, 574, 590, 590, 594, 604, 632, 653, 699, 711, 767, 789], "ζ = 1/4*": [40, 40, 77, 77, 83, 144, 157, 157, 184, 202, 214, 214, 249, 249, 260, 281, 292, 293, 293, 319, 319, 330, 330, 337, 359, 363, 363, 394, 413, 419, 419, 429, 444, 444, 495, 503, 503, 516, 516, 529, 546, 546, 567, 574, 590, 590, 594, 600, 638, 651, 704, 713, 771, 787], "ζ = 1/2": [67, 67, 71, 71, 148, 148, 157, 157, 169, 169, 213, 213, 246, 246, 256, 256, 305, 305, 311, 311, 312, 312, 333, 333, 360, 360, 385, 385, 418, 418, 422, 422, 445, 445, 503, 503, 512, 512, 514, 514, 546, 546, 573, 573, 591, 591, 595, 595, 647, 647, 711, 711, 780, 780]}}, "density_of_states": {"bin_width_cm-1": 40, "percent_of_modes": [0, 1, 4, 6, 6, 6, 7, 10, 8, 6, 7, 5, 8, 8, 4, 4, 3, 2, 2, 3]}, "mean_frequency_cm-1": 394, "mean_frequency_by_element_cm-1": {"Cr": 304, "Sn": 200, "V": 294, "O": 458}, "debye_temperature_of_the_mean_frequency_K": 756, "widest_gap_cm-1": 18, "branch_groups": [{"branches": 52, "range_cm-1": [0, 735], "kinetic_energy_percent": {"O": 65, "Cr": 12, "Sn": 12, "V": 12}}, {"branches": 2, "range_cm-1": [753, 789], "kinetic_energy_percent": {"O": 97}}], "zero_point_energy_meV_per_atom": 73.3, "vibrational_free_energy_meV_per_atom": {"50 K": 73, "100 K": 72, "200 K": 66, "298 K": 53, "600 K": -22, "1000 K": -177}, "vibrational_entropy_J_per_K_mol_atoms": {"50 K": 0.6, "100 K": 3.0, "200 K": 9.7, "298 K": 16.1, "600 K": 30.7, "1000 K": 42.8}, "isochoric_heat_capacity_J_per_K_mol_atoms": {"50 K": 1.6, "100 K": 5.9, "200 K": 13.8, "298 K": 18.3, "600 K": 22.9, "1000 K": 24.2}, "isochoric_specific_heat_at_298_K_J_per_g_K": 0.518, "mean_on_site_force_constant_N_per_m": {"Cr": 332, "Sn": 397, "V": 320, "O": 224}, "rms_displacement_along_one_axis_at_298_K_Å": {"Cr": 0.056, "Sn": 0.06, "V": 0.066, "O": 0.071}, "rms_displacement_along_one_axis_at_0_K_Å": {"Cr": 0.036, "Sn": 0.031, "V": 0.039, "O": 0.053}, "rms_displacement_by_axis_at_298_K_Å": {"Cr": {"c": 0.052, "perpendicular to c": 0.059}, "Sn": {"c": 0.052, "perpendicular to c": 0.065}, "V": {"c": 0.058, "perpendicular to c": 0.069}, "O": {"c": 0.065, "perpendicular to c": 0.074}}}, "ground_state": {"method": "r²SCAN+U", "program": "dft", "energy_above_hull_meV_per_atom": 92, "magnetic_order": "antiferromagnetic"}, "notes_on_the_results": {"notes": ["The optical frequencies at Γ are without the shift of the longitudinal modes, which takes none above the highest.", "The zone's boundary is listed only where a wave doubles the cell. The softest mode there has 65% of its kinetic energy on Sn and 27% on V, and moves the atoms mostly perpendicular to c.", "The forces are those of its calculated antiferromagnetic order at 0 K."]}, "run_times": {"this_property": ["r²SCAN+U single point, 74 runs (spin-polarised): from 49 s (36 atoms, 256 k-points) to 9.4 min (72 atoms, 128 k-points) on 16 vCPUs (AMD EPYC), summing to 5.4 h.", "PBEsol+U single point (36 atoms, 32 k-points, spin-polarised): 26 s on 4 vCPUs (AMD EPYC).", "PBEsol+U single point, 2 runs (36 atoms, spin-polarised): 21 s (128 k-points) and 21 s (147 k-points) on 16 vCPUs (AMD EPYC).", "PBEsol+U relaxation (36 atoms, 75 k-points, spin-polarised, 5 steps): 21 s on 16 vCPUs (AMD EPYC).", "PBEsol+U single point with band energies, 2 runs (36 atoms, 147 k-points, spin-polarised): 23 s (bands at 3 k-points) and 44 s (bands at 38 k-points) on 16 vCPUs (AMD EPYC).", "PBEsol+U DFPT permittivity and Born charges with their ground state (36 atoms, 147 k-points, further k-points of its own for the field's response, spin-polarised): 2.0 min on 16 vCPUs (AMD EPYC).", "phonopy, phonon spectrum and thermal properties from given force constants (18 atoms): 3 s on 4 vCPUs (AMD EPYC).", "phonopy, phonon density of states from given force constants (18 atoms): 2 s on 4 vCPUs (AMD EPYC).", "phonopy, phonon dispersion from given force constants (18 atoms): 2 s on 4 vCPUs (AMD EPYC).", "Together these used 87 vCPU-hours."]}}